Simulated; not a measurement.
{"step": "CH2C(CH2)NH* → CH2C(CH2)N* + H*", "face": "η₂-CuAl(001)", "about": "Part of a network of reactions for the thermal atomic layer deposition of CuAl on itself. The slab was cut from the crystal at rev-vdW-DF2's lattice (a = 12.064, b = 4.085, c = 6.914 Å), and is 11.3 Å thick, with its lowest 70% of atoms held and Al and Cu outermost. That cell is monoclinic, with β = 124.9°. In rev-vdW-DF2 it had the lowest surface energy of 43 endings of 6 low-index faces that aren't polar, each in its smallest cell, at chemical potentials midway between those of the film's equilibria with its two neighbouring solids. In rev-vdW-DF2's tests of this slab with Cl, CO and an adatom, a finer k-mesh than the energies' moved an energy of adsorption by up to 0.02 eV (1.6%), a wider cell (where the site was the same) by 0.01 eV (1.1%), and more held layers by 0.05 eV (3.6%), where the percentages are of those energies' mean size. The film is taken to be this form of the crystal, though it may grow in another, or be amorphous.", "method": "Plane-wave PAW DFT in our DFT code. rev-vdW-DF2 made the structures and vibrations, from starts that learned potentials proposed, and r²SCAN+rVV10, optB88-vdW and RPBE are single points on those structures. optB88-vdW is close kin to rev-vdW-DF2, so their agreement shows little, and RPBE has no dispersion, so it binds large fragments too weakly. A star marks what is adsorbed. Each fragment is alone in its cell on a clean face, where a film that grows is crowded and rough. Energies are electronic, with no zero-point energy unless they say so. The slab is Al60Cu55, with its lowest 80 atoms held, in a cell of 1.23 nm² by 27.5 Å, with a dipole correction. Its k-mesh is 2×2 shifted for structures and 3×3 shifted for energies, which are extrapolated from a Gaussian smearing of 0.2 eV. Each energy had a search for lower electronic states. rev-vdW-DF2's also tested for a magnet, and the other methods have spin only where it found one. Wavenumbers are with the slab held still, so by the reduced mass the stretch of a bond to one of its atoms is too low, by up to about half where that atom is much the lighter. Reactants and products are each at their lowest found, and apart, from runs that aren't among those timed here. Atoms count as bonded within 1.22 times the sum of their covalent radii plus 0.1 Å, and hollows of different stacking aren't told apart.", "search": "The learned potential PET-MAD began 18 scans and 40 guesses with the bonds half made, and refined the lowest, which it also tried at 24 other places. Another learned potential climbed from 32 copies of the lowest tops. DFT tried 4 of the lowest paths, and a lower one may exist. Moves between sites and conformers are taken to be faster than the step. One calculator jumped between all these structures, which is the likely cause of any warning on its trajectory's energy.", "known_errors": ["Against 15 barriers of small molecules on Ru, Rh, Ir and NiAl, derived from measurements (three are those of functionals that match molecular beams, one of them RPBE), the mean absolute error was 0.41 eV (46% of the mean size) in rev-vdW-DF2, 0.50 (55%) in r²SCAN+rVV10, 0.35 (39%) in optB88-vdW and 0.16 (18%) in RPBE. On average rev-vdW-DF2 put the 7 from the gas 0.56 eV (77%) too low, the 5 splittings on the surface 0.29 eV (31%) too low and the 3 recombinations 0.28 eV (22%) too high. In rev-vdW-DF2, 29 differences between them of over 0.2 eV (0.87 on average) were 58% off, and 86% had the right sign. So rev-vdW-DF2 missed our pass mark (0.2 eV and 25%, with differences under 50% off and 85% right in sign). RPBE met it. Trends between faces are barely tested. No measured case had a halogen, a precursor or a large ligand, or was on Mo or a silicide.", "A random 162 steps were searched again on PET-MAD alone, about three times as hard and from another seed. In rev-vdW-DF2 its top was over 0.1 eV lower (about 14% of a typical barrier) in 24, and that much higher in 11. Only 10 of the lower ones were converged saddles that lead to the products, and those were at most 0.5 eV lower.", "As a test of the program alone, VASP made r²SCAN+rVV10 single points on the same structures for 1099 steps of smaller fragments without spin. Its barriers differed from our DFT code's by a mean 0.004 eV (0.6% of their mean size), and by at most 0.03."], "outcome": "The top is a saddle that was converged on DFT's forces, with a negative curvature along its mode. DFT relaxations from its two sides gave the structures before and after it. Those could stop at 0.05 eV/Å, so either may be a shelf and no true minimum.", "top_above_the_reactants_eV": {"rev-vdW-DF2": 1.7, "r²SCAN+rVV10": 1.82, "optB88-vdW": 1.69, "RPBE": 1.77, "range": "0.13 eV, 7% of their mean size (0.13 eV without RPBE)"}, "reaction_energy_eV": {"rev-vdW-DF2": 0.37, "r²SCAN+rVV10": 0.46, "optB88-vdW": 0.29, "RPBE": 0.49, "range": "0.20 eV, 50% of their mean size (0.17 eV without RPBE)", "signs": "agree"}, "rates": {"about": "By transition-state theory, at kT/h over the highest in free energy of the top and the two sides, with no tunnelling, diffusion or count of equivalent paths. Where two fragments meet, a constant is per site, and is to be multiplied by both coverages. The adsorbate's atoms vibrate harmonically on a rigid slab, with imaginary modes and those under 50 cm⁻¹ raised to that, which understates the entropy of what is loosely bound.", "°C": [200, 300, 400], "forward": {"rev-vdW-DF2_zero_point_change_to_the_top_eV": -0.22, "rev-vdW-DF2_prefactor_over_the_top_at_300_°C_per_s": "1.5e+13", "log10_rate_constant_per_s": {"rev-vdW-DF2": [-2.7, 0.2, 2.2], "r²SCAN+rVV10": [-4.0, -0.9, 1.2], "optB88-vdW": [-2.6, 0.3, 2.2], "RPBE": [-3.4, -0.5, 1.6], "range": [1.4, 1.2, 1.0], "range_without_RPBE": [1.4, 1.2, 1.0]}}, "backward": {"rev-vdW-DF2_zero_point_change_to_the_top_eV": -0.07, "rev-vdW-DF2_prefactor_over_the_top_at_300_°C_per_s": "1.6e+13", "log10_rate_constant_per_s": {"rev-vdW-DF2": [-0.2, 2.2, 3.8], "r²SCAN+rVV10": [-0.7, 1.8, 3.6], "optB88-vdW": [-1.1, 1.5, 3.3], "RPBE": [0.2, 2.5, 4.2], "range": [1.3, 1.0, 0.9], "range_without_RPBE": [0.9, 0.7, 0.5]}}}, "in_rev-vdW-DF2": {"apart": {"CH2C(CH2)NH*": "C to 1 Al (×2); N to 1 Al", "CH2C(CH2)N*": "C to 1 Al (×2); N to 1 Al and 1 Cu", "H*": "H to 1 Al"}, "along_the_path": {"before": {"eV_against_the_top_on_the_structures_mesh": -1.71, "parting_N8–H9_Å": 1.03, "bonded": "C to 1 Al (×2); N to 1 Al"}, "top": {"eV_against_the_top_on_the_structures_mesh": 0.0, "parting_N8–H9_Å": 1.86, "bonded": "C to 1 Al (×2); N to 1 Al; H to 1 Cu"}, "after": {"eV_against_the_top_on_the_structures_mesh": -0.74, "parting_N8–H9_Å": 2.75, "bonded": "C to 1 Al (×2); N to 1 Al and 1 Cu; H to 1 Al and 1 Cu"}}, "at_the_top": {"bonds_to_the_slab_Å": {"C1–Al(s)": [2.08], "C5–Al(s)": [2.06], "N8–Al(s)": [1.84], "H9–Cu(s)": [1.61]}, "own_bonds_Å": {"C1–H2": 1.1, "C1–H3": 1.1, "C1–C4": 1.48, "C4–C5": 1.47, "C5–H6": 1.1, "C5–H7": 1.1, "C4–N8": 1.31}, "bader_charge_e": -2.1, "bader_charges_e": {"C1": -0.56, "H2": 0.01, "H3": 0.03, "C4": 0.59, "C5": -0.56, "H6": 0.02, "H7": 0.01, "N8": -1.42, "H9": -0.21}, "work_function_eV": {"clean": 4.09, "with_it": 4.28}, "d_band_centre_of_the_bonded_atoms_when_clean_eV": -3.45, "largest_move_of_a_slab_atom_Å": 0.4, "wavenumbers_cm-1": "814i 113 141 160 360 370 402 470 500 529 669 689 703 881 901 969 996 1080 1201 1313 1392 1412 1437 2963 2970 3033 3037", "structure_Å": "C1 0.00 0.00 2.23; H2 -0.28 0.91 2.79; H3 -0.51 -0.89 2.64; C4 1.46 -0.20 2.13; C5 2.30 1.01 2.14; H6 3.33 0.81 2.44; H7 1.87 1.84 2.71; N8 1.99 -1.37 1.86; H9 0.92 -2.73 1.17; Al(s) -0.74 0.05 0.29; Al(s) 2.48 1.61 0.18; Al(s) 2.74 -1.96 0.29; Cu(s) 0.18 -2.30 -0.19"}}, "run_times": ["a search for a fragment's poses with the learned potential PET-MAD (124 atoms): 556 s on 16 vCPUs (Intel Xeon).", "a search for a step's saddles with the learned potential PET-MAD (124 atoms): 1,127 s on 16 vCPUs (AMD EPYC).", "rev-vdW-DF2 search for a saddle and its ends in our DFT code, with the learned potential PET-MAD choosing the steps, 2 runs (124 atoms): 841 to 2,362 s each on 16 vCPUs (AMD EPYC).", "rev-vdW-DF2 relaxation of a slab in our DFT code (115 atoms): 109 s on 16 vCPUs (Intel Xeon).", "rev-vdW-DF2 single point on a slab in our DFT code, with a search for lower electronic states, 3 runs (115 to 124 atoms): 61 to 696 s each on 16 vCPUs (AMD EPYC, Intel Xeon).", "r²SCAN+rVV10 single point on a slab in our DFT code, with a search for lower electronic states, 2 runs (115 to 124 atoms): 171 to 233 s each on 16 vCPUs (AMD EPYC).", "optB88-vdW single point on a slab in our DFT code, with a search for lower electronic states, 2 runs (115 to 124 atoms): 99 to 266 s each on 16 vCPUs (Intel Xeon).", "RPBE single point on a slab in our DFT code, with a search for lower electronic states, 2 runs (115 to 124 atoms): 43 to 46 s each on 16 vCPUs (AMD EPYC).", "searches for saddles and their ends with a learned potential, and not DFT (124 atoms): 25 s on one shared H100.", "rev-vdW-DF2 force constants of an adsorbate by finite differences in our DFT code, 2 runs (124 atoms): 777 to 1,596 s each on 16 vCPUs (AMD EPYC, Intel Xeon)."]}